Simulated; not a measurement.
{"formula": "PrMgRh", "space_group": "Pnma", "property": "relaxed structure and formation energy", "method": {"name": "r²SCAN", "program": "our DFT code", "known_error": "On compounds of trivalent lanthanides with 4f in the core in our tests, it missed measured volumes by 1.5% and five formation enthalpies by 0.1 eV per atom on average. Its competing phases and elements may have used one too. Put on one zero, their energies agreed within 0.13 meV per atom in nine of ten, but about one magnetic run in fifty ended in another state."}, "notes": ["A learned potential took the relaxation's first steps, and DFT finished it. No distortion of lower symmetry was looked for, except any that an order of spins or orbitals brings, so the crystal may be unstable against one.", "The hull is built from a list of measured and predicted phases of these elements, in the same method. Most of those were relaxed by a learned potential and then loosely by DFT, which in a few left the potential's cell as it was.", "The states at the Fermi level are averaged over about 0.1 eV.", "The formation energy is relative to double hcp Pr, hcp Mg and fcc Rh.", "Pr is calculated as trivalent, with its 4f electrons held in the core, so their moment and levels are left out. Its PAW file is pslibrary's, regenerated with an added f projector that was set by agreement with VASP.", "Holding 4f in the core leaves false steps in formation energy from one lanthanide to the next. The energy above the hull mostly cancels these steps. A frozen 4f shell overstates the lanthanides' contraction. In our r²SCAN tests against measured cells, insulators' volumes were typically 2% too large with Pr or Nd and 1 to 2% too small with Dy to Tm, against 0.5% too large with Y, La or Lu."], "structure": {"cell": {"a": 7.263, "b": 4.197, "c": 8.719}, "sites": [["Pr", "4c", 0.0376, 0.25, 0.1795], ["Mg", "4c", 0.1326, 0.25, 0.5566], ["Rh", "4c", 0.2544, 0.25, 0.8749]], "relaxed_in": "r²SCAN", "before_relaxation": {"source": "a measured one from the Crystallography Open Database", "space_group": "Pnma", "cell": {"a": 7.216, "b": 4.16, "c": 8.695}, "sites": [["Pr", "4c", 0.0366, 0.25, 0.1788], ["Mg", "4c", 0.1349, 0.25, 0.5564], ["Rh", "4c", 0.2516, 0.25, 0.8715]]}}, "values": {"formation_energy_eV_per_atom": -0.586, "energy_above_hull_meV_per_atom": 0, "band_gap_eV": 0.0, "states_at_fermi_level_per_eV_per_atom": 0.48, "unenhanced_sommerfeld_coefficient_mJ_per_K2_per_mol_of_atoms": 1.13, "density_g_per_cm3": 6.7, "volume_Å3_per_atom": 22.15, "magnetic_order_without_4f_moments": "none", "dimensions_of_bonding": 3, "is_polar": false, "nearest_neighbours_Å": {"Mg–Rh": 2.75, "Pr–Rh": 3.02}, "neighbours": {"Pr": "5 Rh (2 at 3.02, 1 at 3.09 and 2 at 3.10 Å), 6 Mg (2 at 3.35, 3 at 3.36 and 1 at 3.59 Å) and 4 Pr (2 at 3.81 and 2 at 3.83 Å)", "Mg": "4 Rh (2 at 2.75, 1 at 2.81 and 1 at 2.91 Å), 2 Mg at 3.01 Å and 6 Pr (2 at 3.35, 3 at 3.36 and 1 at 3.59 Å) [distorted cuboctahedron]", "Rh": "4 Mg (2 at 2.75, 1 at 2.81 and 1 at 2.91 Å) and 5 Pr (2 at 3.02, 1 at 3.09 and 2 at 3.10 Å)"}, "lowest_mixture_of_other_formulas": [{"formula": "PrMg2Rh", "space_group": "Cmcm", "share_of_atoms": 0.533, "formation_energy_eV_per_atom": -0.45, "structure_is_from": "Alexandria"}, {"formula": "Pr3MgRh3", "space_group": "Cmcm", "share_of_atoms": 0.467, "formation_energy_eV_per_atom": -0.632, "structure_is_from": "Alexandria"}], "energy_above_that_mixture_meV_per_atom": -51}, "measured": ["Measured at an unlisted temperature: a = 7.216 Å, b = 4.160 Å and c = 8.695 Å (Fickenscher et al., Zeitschrift für anorganische und allgemeine Chemie 628, 667, 2002; COD 1536907). The relaxed volume is 1.8% larger. In the measured cell, the relaxed fractional coordinates put every atom within 0.04 Å of its measured place.", "Measured: volume 21.75 Å³/atom (diffraction)."], "notes_on_the_results": {"notes": ["Only estimates put some other structures of this formula higher, so one may still be lower. They rest partly on a stored DFT result in our DFT code's r²SCAN+rVV10, shifted by a fit to the scale of our DFT code's r²SCAN, and partly on a structure that a learned potential relaxed, and DFT didn't. Of those with another symmetry than this one, the nearest is in space group P-62m, and is estimated to lie about 15 meV per atom higher.", "The relaxed crystal is itself among the listed phases, one from the Materials Project, and the Materials Project or the COD lists a sample in its space group.", "No lower state came from starting with parallel or opposed spins."]}, "run_times": {"relaxation_and_ground_state": ["The learned potential PET-OMat, first guess at the structure, which DFT may not use (12 atoms): 11 s on 4 vCPUs (AMD EPYC).", "Our DFT code, r²SCAN single point, 9 runs (12 atoms): from 12 s (126 k-points, light settings) to 42 s (320 k-points) on 4 vCPUs (AMD EPYC), summing to 3.8 min.", "Our DFT code, r²SCAN single point, 3 runs (spin-polarised, light settings): from 9 s (12 atoms, 126 k-points) to 22 s (24 atoms, 72 k-points) on 16 vCPUs (AMD EPYC), summing to 52 s.", "Our DFT code, r²SCAN relaxation (12 atoms, 144 k-points, 5 steps): 14 s on 16 vCPUs (AMD EPYC).", "Our DFT code, r²SCAN single point with band energies (12 atoms, 168 k-points, bands at 186 k-points): 13 s on 16 vCPUs (AMD EPYC).", "Together these used 37 vCPU-minutes."]}}